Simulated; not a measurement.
{"formula": "Nb2CAs", "space_group": "P6_3/mmc", "property": "the elastic constants, and the bulk, shear and Young's moduli", "method": {"name": "small strains, starting from the crystal as relaxed in revTPSS", "program": "VASP 6.6.1", "run_in": "revTPSS", "as_run": ["VASP strained the relaxed crystal, in revTPSS."], "in_general": "The cell is strained slightly along each independent direction, its atoms are relaxed, and the elastic constants are read from the stresses, in the ground state's own method and magnetic order. The moduli are Hill's means for a dense polycrystal at 0 K. They say how a perfect crystal gives at first, and nothing of when it yields or breaks. Our DFT code, VASP or ABINIT gives the forces and stresses, and our own scripts fit the constants to them. Outside our DFT code they also relax the atoms, and they correct VASP's stress for its cutoff."}, "notes": ["VASP strained the relaxed crystal, in revTPSS."], "values": {"bulk_modulus_in_GPa": 218, "shear_modulus_in_GPa": 129, "Young's_modulus_in_GPa": 323}, "structure": {"cell": {"a": 3.311, "c": 11.934}, "sites": [["Nb", "4f", "1/3", "2/3", 0.5946], ["C", "2a", 0, 0, 0], ["As", "2c", "1/3", "2/3", 0.25]], "relaxed_in": "revTPSS", "starting_structure": "a calculated one from the Materials Project"}, "notes_on_the_results": {"notes": ["Elastic constants in GPa (atoms relaxed under strains of about 2%, x along a and y in the plane of a and b): C₁₁ = 348, C₁₂ = 114, C₁₃ = 173, C₃₃ = 352, C₄₄ = 183.", "A polycrystal, by Hill's mean: bulk modulus 218 GPa, shear modulus 129 GPa, Young's modulus 323 GPa, Poisson's ratio 0.25."]}, "run_times": {"this_calculation": ["The learned potential PET-OMat, finite-difference Hessian to precondition DFT's relaxation, 4 runs (8 atoms): 11 to 12 s each on 4 vCPUs (AMD EPYC), summing to 46 s.", "VASP, revTPSS relaxation in a fixed cell for the elastic constants, 2 runs (8 atoms, 2,400 k-points, 3 steps): 5.2 to 8.3 min each on 16 vCPUs.", "VASP, revTPSS relaxation in a fixed cell for the elastic constants, 2 runs (8 atoms, 2,400 k-points, 4 steps): 16 to 27 min each on 32 vCPUs (AMD EPYC).", "Together these used 26 vCPU-hours."]}}